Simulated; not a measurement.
{"formula": "CdO", "space_group": "P6_3/m", "property": "orbital make-up of the electronic states", "method": {"name": "r²SCAN, with Löwdin's projections of the states", "program": "our DFT code", "known_error": "In our tests on 61 crystals, our DFT code and VASP agreed within 0.05 eV on a centre and 1 point on a share nine times in ten, but another choice of orbitals often changes a share by 10 to 60% of itself, and typically moves a centre by 0.1 eV, or by 0.3 for an early metal's d and 0.7 for a metal's p."}, "notes": ["Our DFT code projects the states on free atoms' orbitals, made orthogonal by Löwdin's method, and our own script averages over energy, so counts and shares are approximate.", "A shell's centre is the mean energy of the middle 80% of its filled states, over all its element's atoms, and its marks are the means around their 10% and 90% points. Its count includes its share of the bonds, so a formally empty shell has one too.", "What a shell has below the lowest energy that is counted, as in the 2s bands of N, O and F, is left out, so its count can be short.", "In our tests against measurement (in arXiv:1505.05245 and arXiv:2007.11150), r²SCAN put the d states of Zn and Cd 1.6 to 3.2 eV too high.", "Energies are from the valence-band top, and states are counted down to −12 eV, or −17 for Cd 4d. A shell may have gaps between its marks, so its centre is a mean and needn't be a level. Weight in a distant band can pull a mark far out, and the centre too.", "The shares of the highest filled and the lowest empty state are means over any states that are degenerate with them. Those within 0.3 eV can differ, since a flatter band nearby can outweigh that state.", "The remaining notes are on the crystal's structure and ground state.", "The gap of an oxide of Zn, Cd, In or tetravalent Sn in r²SCAN is often half the real one."], "caution": "Some of these results are doubtful; see the notes after them.", "values": {"filled_shells": {"Cd 4d": {"electrons_per_atom": 9.9, "centre_eV": -6.54, "lower_mark_eV": -7.1, "upper_mark_eV": -5.0}, "O 2p": {"electrons_per_atom": 5.3, "centre_eV": -1.89, "lower_mark_eV": -5.5, "upper_mark_eV": -0.5}}, "shares_within_0.3_eV_of_the_valence_band_top_percent": {"O 2p": 84, "Cd 4d": 14, "the rest": 2}, "shares_within_0.3_eV_of_the_conduction_band_bottom_percent": {"O 2p": 13, "Cd 4d": 2, "the rest": 85}, "shares_of_the_highest_filled_state_percent": {"O 2p": 85, "Cd 4d": 14, "the rest": 1}, "shares_of_the_lowest_empty_state_percent": {"Cd 4d": 1, "O 2p": 1, "the rest": 99}}, "structure": {"cell": {"a": 8.582, "c": 3.698}, "sites": [["Cd", "6h", 0.0854, 0.407, 0.25], ["O", "6h", 0.0742, 0.6672, 0.25]], "relaxed_in": "r²SCAN", "starting_structure": "a calculated one from the Alexandria database"}, "ground_state": {"method": "r²SCAN", "program": "our DFT code", "energy_above_hull_meV_per_atom": 167, "magnetic_order": "none"}, "notes_on_the_results": {"notes": ["The rest of the states lies in shells that aren't named, such as most elements' outer s, or in no orbital, as between the atoms. At the conduction-band bottom it is so large that the named shells are a poor description. Most metals' empty p shells aren't projected on, so their neighbours' counts and shares take in part of that weight.", "The remaining notes are on the crystal's structure and ground state.", "The crystal lies 167 meV per atom above another structure of this formula, a measured one (COD 9006671) in space group Fm-3m."]}, "run_times": {"this_property": ["Our DFT code, r²SCAN single point with density of states (12 atoms, 128 k-points, 960-point k-mesh for the density of states): 13 s on 16 vCPUs (AMD EPYC)."]}}